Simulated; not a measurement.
{"formula": "SrLaON", "space_group": "Pmma", "property": "spin–orbit splittings at the band edges", "method": {"name": "r²SCAN with spin–orbit coupling", "program": "dft", "known_error": "In our tests on 11 semiconductors with no atom heavier than tellurium, r²SCAN's split-off energies were typically 5% under the measured ones (in Carrier and Wei, arXiv:cond-mat/0403409), while its gaps are usually too narrow, and its spin splittings have had only one test against measurement (Sakano et al., arXiv:1205.3005)."}, "notes": ["The bands, and so the gap, were made self-consistent with spin–orbit coupling, with no atom moved.", "The crystal has an inversion, which with time reversal keeps every level twofold, so no band's spins are split.", "The remaining notes are on the crystal's structure and ground state.", "The gap in r²SCAN is typically 20 to 30% too narrow, by our tests."], "values": {"r²SCAN_gap_without_the_coupling_eV": 1.49, "r²SCAN_gap_with_the_coupling_eV": 1.48, "valence_top_at": "Γ", "conduction_bottom_at": "Γ", "valence_spin_splitting_meV": 0, "valence_spin_splitting_coefficient_α_eV_Å": 0, "conduction_spin_splitting_meV": 0, "conduction_spin_splitting_coefficient_α_eV_Å": 0}, "structure": {"cell": {"a": 5.213, "b": 4.547, "c": 7.022}, "sites": [["Sr", "2e", 0.25, 0, 0.1787], ["La", "2f", 0.25, 0.5, 0.6779], ["O", "2e", 0.25, 0, 0.8217], ["N", "2f", 0.25, 0.5, 0.3483]], "relaxed_in": "r²SCAN", "starting_structure": "a calculated one from the Open Quantum Materials Database"}, "ground_state": {"method": "r²SCAN", "program": "dft", "energy_above_hull_meV_per_atom": 91, "magnetic_order": "none"}, "notes_on_the_results": {"notes": ["Without the coupling, neither edge is a threefold level that lies clear of the other bands, so no split-off energy is given."]}, "run_times": {"this_property": ["r²SCAN+SOC single point with band energies (8 atoms, 72 k-points, with a search for the band edges over many further k-points): 7 s on 16 vCPUs (AMD EPYC)."]}}